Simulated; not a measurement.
{"formula": "Rh2CuAl8", "space_group": "C2/m", "property": "optical response and colour of a metal", "method": {"name": "r²SCAN", "program": "dft", "known_error": "In our tests on 21 metals, its reflectance near 633 nm missed the measured one by 4 percentage points in the median, but by 19 to 28 in copper, TiN and AuAl₂, and in an earlier test by 38 in VN."}, "notes": ["The spectrum is that of independent particles, without local fields or spin–orbit coupling. The free electrons' damping isn't calculated, but taken as 0.1 eV. The transitions between bands are smeared by 0.1 eV, and their lifetimes, which would smooth peaks and dips, are left out.", "A reflectance is a flat surface's at normal incidence, and the colour is that of its mirror reflection in daylight. They and ε are means over polarisations. The film is free-standing and has that mean ε, and the sunlight is AM1.5G. The sphere is far smaller than the wavelength, and a value for a range is a mean over photon energy. The dip is the lowest clear local minimum from 390 to 750 nm, and its place is only rough.", "The lowest plasmon is taken as the first energy at which ε₁ rises through zero with an ε₂ under 2, or under 5 if that zero is sharp. The strongest peak of energy loss can lie far higher. Over 8 eV ε₁ often grazes zero, so the plasmon can be many eV wide, and another zero could have counted. Its energy hasn't been tested against measurement."], "values": {"unscreened_plasma_energy_of_free_electrons_eV": 4.54, "least_unscreened_plasma_energy_over_polarisations_eV": 3.86, "polarisation_of_plasmon_and_onset": "in the direction in which the crystal conducts best", "lowest_plasmon_eV": 18.1, "interband_onset_eV": null, "reflectance_percent": {"450 nm": 55, "550 nm": 54, "633 nm": 56, "650 nm": 56}, "permittivity_at_633_nm": {"ε1": 0.66, "ε2": 24}, "dip_in_reflectance": {"wavelength_nm": 740, "reflectance_percent": 54}, "interband_ε2": {"0.5 eV": 72, "0.75 eV": 49, "1 eV": 41, "1.25 eV": 28, "1.5 eV": 23, "2 eV": 23, "3 eV": 21, "5 eV": 8.7}, "colour_CIELAB": {"L*": 79, "a*": 1, "b*": -1, "C*": 1}, "sunlight_absorbed_by_an_opaque_piece_percent": 39, "daylight_through_a_10_nm_film_percent": 20, "width_of_hyperbolic_range_eV": 0.0, "absorption_of_a_small_sphere_in_water_um2_per_um3": {"400 to 700 nm": 11, "700 to 1350 nm": 5.1}, "mean_interband_ε2_from_800_to_2500_nm": 40}, "structure": {"cell": {"a": 6.938, "b": 13.537, "c": 4.704, "beta": 131.96}, "sites": [["Rh", "4g", 0, 0.3391, 0], ["Cu", "2a", 0, 0, 0], ["Al", "4h", 0, 0.1034, 0.5], ["Al", "4i", 0.4237, 0, 0.6753], ["Al", "8j", 0.2463, 0.3225, 0.7528]], "relaxed_in": "r²SCAN", "starting_structure": "a calculated one from the Alexandria database"}, "ground_state": {"method": "r²SCAN", "program": "dft", "energy_above_hull_meV_per_atom": 87, "magnetic_order": "none"}, "notes_on_the_results": {"notes": ["The free electrons' plasma energy is 4.54 eV (5.2 along b, 4.4 at 9° from c and 3.9 nearly perpendicular to the bc plane). The plasmon is given for light polarised in the direction in which the crystal conducts best. That polarisation's ε₁ first rises through zero at 1.73 eV, but with an ε₂ of 19 that is too damped to count as a plasmon. The lowest zero that is sharp, or has little loss, is the plasmon at 18.10 eV.", "For light polarised in the direction in which the crystal conducts best, the ε₂ of the transitions between bands is already over 1 at 0.3 eV, the lowest energy that is looked at, so no onset is given. A clear window, in which it stays under 1 just above the plasmon, is looked for only where the plasmon lies under 5 eV.", "At 633 nm, by axis, ε is −3.2 + 31i at 20° from c, 2.3 + 20i along b and 2.8 + 22i at 62° from a. Depending on the polarisation, the reflectance runs from 52 to 62%, a contrast of 10 points.", "The absorption of a small sphere of it in water has no strong, clear peak between 0.5 and 5 eV, but rises to 60 μm² per μm³ by 5 eV. The sphere's plasmon needs ε₁ near −3.5 and a small ε₂.", "From 1.87 eV to 2.91 eV, ε₁ is negative for one polarisation and positive for another, and that is the widest of several such stretches. But to count as hyperbolic it has to be larger in size than ε₂ in both, and no such range is 0.05 eV wide. Within that stretch it comes nearest at 2.56 eV, where ε is −4.6 + 21i at 20° from a and 4.0 + 21i at 62° from c."]}, "run_times": {"this_property": ["r²SCAN single point with independent-particle optics (11 atoms, 360 k-points, 180-point k-mesh for the optics, 101 bands, k·p interpolation between the k-points): 26 s on 16 vCPUs (AMD EPYC)."]}}